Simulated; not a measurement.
{"formula": "BaCaB2O5", "space_group": "P2_1/c", "property": "orbital make-up of the electronic states", "method": {"name": "r²SCAN, with Löwdin's projections of the states", "program": "our DFT code", "known_error": "In our tests on 61 crystals, our DFT code and VASP agreed within 0.05 eV on a centre and 1 point on a share nine times in ten, but another choice of orbitals often changes a share by 10 to 60% of itself, and typically moves a centre by 0.1 eV, or by 0.3 for an early metal's d and 0.7 for a metal's p."}, "notes": ["Our DFT code projects the states on free atoms' orbitals, made orthogonal by Löwdin's method, and our own script averages over energy, so counts and shares are approximate.", "A shell's centre is the mean energy of the middle 80% of its filled states, over all its element's atoms, and its marks are the means around their 10% and 90% points. Its count includes its share of the bonds, so a formally empty shell has one too.", "What a shell has below the lowest energy that is counted, as in the 2s bands of N, O and F, is left out, so its count can be short.", "Energies are from the valence-band top, and states are counted down to −12 eV, or −17 for Ba 5p. A shell may have gaps between its marks, so its centre is a mean and needn't be a level. Weight in a distant band can pull a mark far out, and the centre too.", "The shares of the highest filled and the lowest empty state are means over any states that are degenerate with them. Those within 0.3 eV can differ, since a flatter band nearby can outweigh that state.", "The empty d shells of Ba and Ca are projected on for the shares, and not for the counts.", "The d shells of Ba and Ca are wide enough to take in part of the neighbours' states, so their weight in the filled states can be too high.", "These states are calculated without spin–orbit coupling, which would split Ba 5p.", "The remaining notes are on the crystal's structure and ground state.", "The gap in r²SCAN is typically 20 to 30% too narrow, by our tests."], "caution": "Some of these results are doubtful; see the notes after them.", "values": {"filled_shells": {"Ba 5p": {"electrons_per_atom": 5.9, "centre_eV": -10.36, "lower_mark_eV": -10.5, "upper_mark_eV": -9.1}, "B 2p": {"electrons_per_atom": 1.1, "centre_eV": -4.11, "lower_mark_eV": -7.0, "upper_mark_eV": -2.4}, "O 2p": {"electrons_per_atom": 5.1, "centre_eV": -2.35, "lower_mark_eV": -5.5, "upper_mark_eV": -0.4}}, "shares_within_0.3_eV_of_the_valence_band_top_percent": {"O 2p": 94, "Ba 5d": 2, "Ca 3d": 1, "the rest": 3}, "shares_within_0.3_eV_of_the_conduction_band_bottom_percent": {"Ba 5d": 5, "Ca 3d": 4, "O 2p": 3, "B 2p": 1, "the rest": 87}, "shares_of_the_highest_filled_state_percent": {"O 2p": 96, "Ca 3d": 1, "the rest": 3}, "shares_of_the_lowest_empty_state_percent": {"Ba 5d": 4, "Ca 3d": 4, "O 2p": 1, "the rest": 91}}, "structure": {"cell": {"a": 6.564, "b": 20.587, "c": 8.223, "beta": 117.02}, "sites": [["Ba", "4e", 0.0077, 0.2212, 0.2684], ["Ba", "4e", 0.4778, 0.0313, 0.2383], ["Ca", "4e", 0.011, 0.5853, 0.7682], ["Ca", "4e", 0.4954, 0.1635, 0.7484], ["B", "4e", 0.1346, 0.5585, 0.4253], ["B", "4e", 0.1453, 0.0652, 0.4075], ["B", "4e", 0.3472, 0.6911, 0.0847], ["B", "4e", 0.3715, 0.1877, 0.0827], ["O", "4e", 0.0481, 0.0908, 0.2228], ["O", "4e", 0.1614, 0.1072, 0.5393], ["O", "4e", 0.2171, 0.5851, 0.5943], ["O", "4e", 0.2191, 0.5031, 0.389], ["O", "4e", 0.2291, 0.0042, 0.4314], ["O", "4e", 0.273, 0.7471, 0.5762], ["O", "4e", 0.2813, 0.2438, 0.1077], ["O", "4e", 0.2913, 0.1548, 0.9225], ["O", "4e", 0.3225, 0.6546, 0.9403], ["O", "4e", 0.4412, 0.6599, 0.2614]], "relaxed_in": "r²SCAN", "starting_structure": "a calculated one from the Materials Project"}, "ground_state": {"method": "r²SCAN", "program": "our DFT code", "energy_above_hull_meV_per_atom": 2, "magnetic_order": "none"}, "notes_on_the_results": {"notes": ["The highest energy at which Ba 5p holds most of the states is −10.18 eV, and the next band begins 2.75 eV above that.", "The rest of the states lies in shells that aren't named, such as most elements' outer s, or in no orbital, as between the atoms. At the conduction-band bottom it is so large that the named shells are a poor description. Most metals' empty p shells aren't projected on, so their neighbours' counts and shares take in part of that weight."]}, "run_times": {"this_property": ["Our DFT code, r²SCAN single point with density of states, 2 runs (72 atoms, 48 k-points, 216-point k-mesh for the density of states): 7.2 to 8.7 min each on 16 vCPUs (AMD EPYC).", "Of these, the runs added for the analysis of the shells (methods run: r²SCAN) used 1.9 vCPU-hours.", "Of these, the runs added for the analysis of the band edges (methods run: r²SCAN) used 2.3 vCPU-hours.", "A calculation may also rest on runs that weren't added for it."]}}